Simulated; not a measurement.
{"formula": "Mn5CrO12", "space_group": "C2/m", "property": "orbital make-up of the electronic states", "method": {"name": "r²SCAN+U+rVV10 (U = 1.7 eV on Mn and 1 eV on Cr), with Löwdin's projections of the states", "program": "our DFT code", "known_error": "In our tests on eleven compounds of Cr to Ni, VASP's U, which acts on other orbitals than our DFT code's, gave the d states 1 to 9 points more of the valence edge, in one made the lowest empty state another band's, and moved the d states' centre up by up to 0.4 eV and the anion's p down by up to 0.6 in the five where those were compared, while another choice of orbitals often changes a share by 10 to 60% of itself."}, "notes": ["Our DFT code projects the states on free atoms' orbitals, made orthogonal by Löwdin's method, and our own script averages over energy, so counts and shares are approximate.", "A shell's centre is the mean energy of the middle 80% of its filled states, over all its element's atoms, and its marks are the means around their 10% and 90% points. Its count includes its share of the bonds, so a formally empty shell has one too.", "What a shell has below the lowest energy that is counted, as in the 2s bands of N, O and F, is left out, so its count can be short.", "Energies are from the valence-band top, and states are counted down to −12 eV. A shell may have gaps between its marks, so its centre is a mean and needn't be a level. Weight in a distant band can pull a mark far out, and the centre too.", "The U lowers the filled states of the shell that it acts on and raises the empty ones, so these figures depend on its size.", "The shares of the highest filled and the lowest empty state are means over any states that are degenerate with them. Those within 0.3 eV can differ, since a flatter band nearby can outweigh that state.", "The rest of the states lies in shells that aren't named, such as most elements' outer s, or in no orbital, as between the atoms. Most metals' empty p shells aren't projected on, so their neighbours' counts and shares take in part of that weight.", "The remaining notes are on the crystal's structure and ground state.", "In our tests on oxides, the gap in r²SCAN with a U missed measured ones by 0.5 eV on average, and was about as often too wide as too narrow.", "r²SCAN+U+rVV10 can choose the wrong magnetic order, or give one to a crystal that really has none."], "caution": "The crystal's structure or ground state is in some doubt; see the notes after the results.", "values": {"filled_shells": {"Mn 3d": {"electrons_per_atom": 4.8, "centre_eV": -4.18, "lower_mark_eV": -6.4, "upper_mark_eV": -1.7}, "Cr 3d": {"electrons_per_atom": 3.9, "centre_eV": -3.07, "lower_mark_eV": -5.8, "upper_mark_eV": -0.4}, "O 2p": {"electrons_per_atom": 4.8, "centre_eV": -3.2, "lower_mark_eV": -5.6, "upper_mark_eV": -1.0}}, "shares_within_0.3_eV_of_the_valence_band_top_percent": {"O 2p": 59, "Cr 3d": 32, "Mn 3d": 5, "the rest": 3}, "shares_within_0.3_eV_of_the_conduction_band_bottom_percent": {"Cr 3d": 58, "O 2p": 29, "Mn 3d": 9, "the rest": 4}, "shares_of_the_highest_filled_state_percent": {"O 2p": 63, "Cr 3d": 31, "Mn 3d": 4, "the rest": 3}, "shares_of_the_lowest_empty_state_percent": {"Cr 3d": 60, "O 2p": 21, "Mn 3d": 14, "the rest": 4}, "other_spins_edge_below_the_valence_band_top_eV": 0.52, "other_spins_edge_above_the_conduction_band_bottom_eV": 1.59, "top_and_bottom_have_opposite_spins": false}, "structure": {"cell": {"a": 4.967, "b": 8.604, "c": 8.951, "beta": 100.66}, "sites": [["Mn", "2a", 0, 0, 0], ["Mn", "4g", 0, 0.3333, 0], ["Mn", "4h", 0, 0.1667, 0.5], ["Cr", "2d", 0, 0.5, 0.5], ["O", "4i", 0.1293, 0, 0.3927], ["O", "4i", 0.2977, 0, 0.8927], ["O", "8j", 0.2025, 0.1666, 0.1073], ["O", "8j", 0.1317, 0.3325, 0.3927]], "relaxed_in": "r²SCAN+U+rVV10 (U = 1.7 eV on Mn and 1 eV on Cr)", "starting_structure": "a calculated one from the Alexandria database"}, "ground_state": {"method": "r²SCAN+U+rVV10", "program": "our DFT code", "energy_above_hull_meV_per_atom": 104, "magnetic_order": "ferromagnetic"}, "notes_on_the_results": {"notes": ["The remaining notes are on the crystal's structure and ground state.", "The electrons with a U may settle in several states, and this is the lowest that a search found in this cell."]}, "run_times": {"this_property": ["Our DFT code, r²SCAN+U+rVV10 single point with density of states (18 atoms, 196 k-points, 1,183-point k-mesh for the density of states, spin-polarised): 79 s on 16 vCPUs (AMD EPYC)."]}}